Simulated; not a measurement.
{"formula": "In0.489Al0.511As", "space_group": "F-43m", "property": "random alloy", "of": {"alloy": "In1-xAlxAs", "x": 0.511}, "method": {"name": "r²SCAN+rVV10 on a special quasirandom cell of 90 atoms, at 0 K and without the entropy of mixing; the gap is HSE06's without spin–orbit coupling, self-consistent on one k-point, plus what a dense mesh adds in the end members, and with degenerate band edges averaged", "program": "The DFT code, and icet 4.0 for the arrangement", "known_error": "In our tests on 14 alloys of tetrahedral semiconductors, the gap (with spin–orbit coupling, where that was calculated) was on average 0.2 eV narrower than the measured one (mostly at low temperature); outside the nitrides the bowing was on average 0.1 eV off, and usually too small; and six alloys' interaction parameters lay on average 0.03 eV from those fitted to phase diagrams, usually above."}, "notes": ["The gap with spin–orbit coupling is HSE06's, less the 0.10 eV that the coupling takes from the end members' gaps in r²SCAN+rVV10, in proportion.", "The distances are means over each shared site's 4 nearest atoms.", "The formation energy is relative to fcc In, fcc Al and grey As.", "Our list of phases has no other structure of this formula, so none was compared."], "structure": {"cell": {"a": 5.861}, "sites": [[{"In": 0.489, "Al": 0.511}, "4a", 0, 0, 0], ["As", "4c", 0.25, 0.25, 0.25]], "relaxed_in": "r²SCAN+rVV10", "starting_structure": "one between the relaxed InAs and AlAs, both begun in the structure of InAs, which is a measured one from the Crystallography Open Database"}, "values": {"band_gap_eV": 1.6, "band_gap_with_spin_orbit_eV": 1.5, "gap_type": "direct", "valence_top_at": "Γ", "conduction_bottom_at": "Γ", "gaps_to_the_conduction_edge_at_other_points_eV": {"X": 2.07}, "bowing_at_this_x_eV": 0.46, "end_members_gaps_in_this_structure_eV": {"InAs": 0.43, "AlAs": 2.08}, "mixing_energy_meV_per_atom": 10.8, "interaction_parameter_eV_per_shared_site": 0.087, "formation_energy_eV_per_atom": -0.476, "density_g_per_cm3": 4.78, "volume_Å3_per_atom": 25.17, "volume_above_vegards_law_percent": -0.4, "mean_nearest_neighbour_distances_Å": {"In–As": 2.62, "Al–As": 2.47}}, "ground_state": {"method": "r²SCAN+rVV10", "program": "dft", "energy_above_hull_meV_per_atom": 11}, "notes_on_the_results": {"notes": ["The bowing is of the gap at Γ, which is 0.43 eV in InAs and 2.93 in AlAs.", "The structure is the supercell's average, in InAs's symmetry, and the atoms lie up to 0.23 Å from its sites. A learned potential took the relaxation's first steps, and DFT finished it."]}, "run_times": {"this_property": ["The learned potential PET-MAD, first guess at the structure, which DFT may not use, 2 runs (2 atoms): 10 to 11 s each on 4 vCPUs.", "r²SCAN+rVV10 single point, 8 runs (2 atoms): from 2 s (6×6×6 k-mesh, light settings) to 12 s (6×6×6 k-mesh, spin-polarised) on 4 vCPUs, summing to 38 s.", "r²SCAN+rVV10 relaxation, 2 runs (2 atoms, 4 steps): 3 s (6×6×6 k-mesh) and 22 s (12×12×12 k-mesh) on 4 vCPUs.", "r²SCAN+rVV10 relaxation (90 atoms, 2×2×2 k-mesh, 4 steps): 14 min on 16 vCPUs (AMD EPYC).", "r²SCAN+rVV10 single point with band energies, 9 runs (2 atoms): from 1 s (6×6×6 k-mesh, bands at 12 k-points) to 5 s (7×7×7 k-mesh, bands at 8 k-points) on 4 vCPUs, summing to 22 s.", "r²SCAN+rVV10 single point with band energies (90 atoms, 1 k-point, bands at 8 k-points): 6.0 min on 16 vCPUs (Intel Xeon).", "The learned potential PET-MAD, relaxations of the shaken end members, with the choice of their supercell (90 atoms): 28 s on 4 vCPUs (Intel Xeon).", "HSE06 single point with band energies, 4 runs (2 atoms, bands at 3 k-points): from 7 s (45 k-points) to 27 s (7×7×7 k-mesh) on 16 vCPUs (AMD EPYC), summing to 64 s.", "icet and the learned potential PET-MAD, search for a special quasirandom structure, and its relaxation to start DFT from (90 atoms): 26 s on 4 vCPUs (Intel Xeon).", "r²SCAN+rVV10+SOC single point with band energies, 2 runs (2 atoms, 45 k-points, bands at 3 k-points): 5 to 7 s each on 4 vCPUs (AMD EPYC).", "HSE06 single point with unfolded bands (90 atoms, 1 k-point, bands at 3 k-points): 12 min on 32 vCPUs (AMD EPYC).", "Together these used 12 vCPU-hours.", "Its runs, timed or not, include those on its pure end members."]}}